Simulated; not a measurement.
{"material": "NbAu₂ on AlN(0001)", "family": "contacts to nitride semiconductors", "design": {"semiconductor": "AlN", "face": "(0001)", "contact": "NbAu2"}, "name": "NbAu₂ on AlN(0001)", "semiconductor": "AlN", "semiconductor_face": "(0001)", "contact": "NbAu2", "contact_structure": "relaxed from COD 1510446", "contact_space_group": "P6/mmm", "spin": "none, so any magnetic order is left out", "terminating_element": null, "segregated_element": null, "method": "Periodic cells of alternating semiconductor and contact, each with two interfaces and its own orientation of the contact, which takes the strain. The learned potential PET-MAD chose each cell's endings and arrangement. Our DFT code then relaxed all but the semiconductor's middle in r²SCAN (PAW, 480 eV). A barrier joins r²SCAN's Fermi level to the bulk's HSE06 band edges through the electrostatic potential in that middle, with spin–orbit coupling in the valence edge. It is the named face's, and the interface energy is the mean of that face's and the opposite one's. The interface energy is against the bulk semiconductor and the strained contact, whose strain energy is the learned potential's, at the chemical potentials given, which are in the middle of any range that is left free, and against the pure element for any added atoms. That with no reservoir has each cell at the potentials that favour it least, of those that the two crystals allow. A relaxation has settled once its forces are under 0.12 eV/Å and the next step promises under 0.03 eV, or once they are under 0.35 eV/Å and two steps have gained under 0.03 eV.", "check_against_measurements": {"summary": "This method failed its comparison with measurements on such contacts. Against published electron barriers of 13 contacts on GaN and AlN, it was 1.16 eV off (root mean square), though studies of n-type and p-type layers differ by more than that among themselves. Within one study, the difference between two contacts was 1.00 eV off, which is worse than the 0.42 eV of predicting none. AlGaN₂, BN, most compounds and interface energies are unchecked. That comparison came before the search was made to favour stoichiometric faces, and a rerun of most of its cases was still worse than predicting none. The calculated gaps of GaN and AlN are 3.15 and 5.61 eV, against a measured 3.43 (Liu et al., MRS Proceedings) and 6.02 (Physical Review B 82, 075208, 2010). So these values are this method's, and aren't known to be a real contact's.", "properties": {}}, "notes": ["on this polar face the barrier is rough, as the potential's slope in the semiconductor's middle is followed in a straight line to the face", "every interface is clean and at 0 K; the search lets the outer 3 to 4 Å of each crystal mix, which for a reactive metal can take up most or all of the contact, as that may be only 11 Å thick", "the search is short and can miss the lowest arrangement, and the barriers have no image lowering or band bending", "the k-mesh is shifted to leave out the zone's centre, so states at a band's very edge aren't sampled; a negative barrier means that the Fermi level lies in the band, and its size is rough", "VASP supplied the band edges' small steps from the k-mesh to the true extrema, and the spin–orbit shift", "in choosing the cells, any more or less N than a stoichiometric face has was priced at whichever end of the semiconductor's range of chemical potentials favours it least", "the search could add or remove outer atoms, so the element that meets the contact needn't be the one that usually ends this face"], "electron_barrier_eV": 2.51, "hole_barrier_eV": 3.1, "hse06_band_gap_eV": 5.61, "interface_energy_J_per_m2": 1.94, "interface_energy_with_no_reservoir_J_per_m2": 1.99, "values_are": "means over the cells", "cells_without_a_result": 0, "barrier_standard_error_eV": 0.33, "barrier_standard_error_is": "from these cells' scatter", "chemical_potentials_against_the_elements_eV": {"Al": -1.63, "N": -1.63, "Nb": -0.25, "Au": -0.13}, "cells": [{"contact_face": "(0001)", "contact_strains_percent": [1.8, 1.8], "area_angstrom2": 58.5, "formula": "Al63Au30N63Nb15", "electron_barrier_eV": 2.79, "hole_barrier_eV": 2.82, "interface_energy_J_per_m2": 1.96, "rough_electron_barrier_at_the_opposite_face_eV": 2.97, "k_mesh": [4, 4, 1], "largest_force_eV_per_angstrom": 0.065, "relaxation_settled": true, "thickest_mixed_layer_angstrom": 0.0, "contact_atoms": 45, "contact_atoms_over_3.6_angstrom_from_the_semiconductors": 30, "structure_from_the_learned_potential": {"lattice_angstrom": [[-1.553, 8.069, 0.0], [-6.212, -5.38, 0.0], [2.773, 3.768, 36.858]], "species": ["Nb", "Nb", "Nb", "Au", "Au", "Au", "Au", "Au", "Au", "Nb", "Nb", "Nb", "N", "N", "N", "N", "N", "N", "N", "Al", "Al", "Al", "Al", "Al", "Al", "Al", "N", "N", "N", "N", "N", "N", "N", "Al", "Al", "Al", "Al", "Al", "Al", "Al", "N", "N", "N", "N", "N", "N", "N", "Al", "Al", "Al", "Al", "Al", "Al", "Al", "N", "N", "N", "N", "N", "N", "N", "Al", "Al", "Al", "Al", "Al", "Al", "Al", "N", "N", "N", "N", "N", "N", "N", "Al", "Al", "Al", "Al", "Al", "Al", "Al", "N", "N", "N", "N", "N", "N", "N", "Al", "Al", "Al", "Al", "Al", "Al", "Al", "N", "N", "N", "N", "N", "N", "N", "Al", "Al", "Al", "Al", "Al", "Al", "Al", "N", "N", "N", "N", "N", "N", "N", "Al", "Al", "Al", "Al", "Al", "Al", "Al", "N", "N", "N", "N", "N", "N", "N", "Al", "Al", "Al", "Al", "Al", "Al", "Al", "Au", "Au", "Au", "Au", "Au", "Au", "Nb", "Nb", "Nb", "Au", "Au", "Au", "Au", "Au", "Au", "Nb", "Nb", "Nb", "Au", "Au", "Au", "Au", "Au", "Au", "Nb", "Nb", "Nb", "Au", "Au", "Au", "Au", "Au", "Au"], "cartesian_positions_angstrom": [[-4.643, 2.674, -14.981], [-1.545, -0.908, -14.56], [-6.204, -1.805, -14.501], [-2.603, 4.525, -13.147], [-6.698, 0.848, -13.139], [-2.042, 1.827, -13.146], [-5.721, -4.533, -13.144], [-4.081, -0.012, -13.149], [-3.663, -2.698, -13.143], [-4.658, 2.688, -12.394], [-1.553, -0.904, -11.864], [-6.212, -1.8, -11.745], [-4.657, 2.687, -10.373], [-6.194, -0.134, -10.306], [-1.448, 2.766, -10.305], [-4.781, -2.643, -10.302], [-1.665, 7.968, -10.228], [-2.965, -0.05, -10.227], [-3.136, 5.523, -10.226], [-6.266, 1.712, -9.786], [-3.011, 1.782, -9.785], [-4.7, 4.566, -9.784], [-6.229, -3.687, -9.643], [-4.567, -0.865, -9.644], [-1.629, 4.542, -9.645], [-1.554, -0.9, -9.339], [-6.21, 1.775, -7.858], [-4.674, 4.488, -7.856], [-3.092, 1.802, -7.857], [-4.64, -0.884, -7.764], [-6.209, -3.611, -7.764], [-1.574, 4.491, -7.765], [-1.553, -0.898, -7.549], [-4.659, 2.688, -7.246], [-6.214, -0.001, -7.188], [-1.552, 2.687, -7.188], [-4.658, -2.689, -7.188], [-7.72, 2.683, -7.119], [-3.124, 0.04, -7.119], [-3.133, 5.342, -7.12], [-4.656, -2.688, -5.292], [-6.216, 0.0, -5.292], [-3.119, 0.02, -5.247], [-4.659, 2.689, -5.326], [0.024, -0.0, -5.247], [-1.553, 2.685, -5.292], [-3.118, 5.357, -5.248], [-6.208, -3.583, -4.674], [-1.552, 4.477, -4.674], [-4.664, -0.896, -4.674], [-6.197, 1.788, -4.672], [-1.553, -0.898, -4.682], [-3.11, 1.808, -4.672], [-4.67, 4.471, -4.672], [-6.212, -3.586, -2.781], [-1.553, 4.483, -2.781], [-4.659, -0.897, -2.781], [-6.212, 1.793, -2.781], [-1.553, -0.897, -2.781], [-3.106, 1.793, -2.781], [-4.659, 4.483, -2.781], [-4.659, -2.69, -2.193], [-6.212, 0.0, -2.193], [-3.106, 0.0, -2.193], [-4.659, 2.69, -2.193], [0.0, 0.0, -2.193], [-1.553, 2.69, -2.193], [-3.106, 5.38, -2.193], [-4.659, -2.69, -0.294], [-6.212, 0.0, -0.294], [-3.106, 0.0, -0.294], [-4.659, 2.69, -0.294], [0.0, 0.0, -0.294], [-1.553, 2.69, -0.294], [-3.106, 5.38, -0.294], [-6.212, -3.586, 0.294], [-1.553, 4.483, 0.294], [-4.659, -0.897, 0.294], [-6.212, 1.793, 0.294], [-1.553, -0.897, 0.294], [-3.106, 1.793, 0.294], [-4.659, 4.483, 0.294], [-6.212, -3.586, 2.193], [-1.553, 4.483, 2.193], [-4.659, -0.897, 2.193], [-6.212, 1.793, 2.193], [-1.553, -0.897, 2.193], [-3.106, 1.793, 2.193], [-4.659, 4.483, 2.193], [-4.659, -2.69, 2.781], [-6.212, 0.0, 2.781], [-3.106, 0.0, 2.781], [-4.659, 2.69, 2.781], [0.0, 0.0, 2.781], [-1.553, 2.69, 2.781], [-3.106, 5.38, 2.781], [-4.659, -2.691, 4.688], [-6.212, 0.001, 4.69], [-3.109, -0.001, 4.692], [-4.66, 2.695, 4.692], [0.0, 0.001, 4.689], [-1.55, 2.689, 4.693], [-3.11, 5.378, 4.69], [-6.206, -3.588, 5.267], [-1.554, 4.486, 5.259], [-4.663, -0.902, 5.263], [-6.212, 1.795, 5.261], [-1.552, -0.897, 5.257], [-3.108, 1.795, 5.254], [-4.663, 4.487, 5.272], [-3.108, 1.797, 7.169], [-1.552, -0.895, 7.168], [-1.555, 4.488, 7.173], [-6.209, 1.797, 7.176], [-4.666, -0.907, 7.18], [-6.201, -3.589, 7.188], [-4.667, 4.492, 7.199], [-1.548, 2.691, 7.71], [-3.111, -0.003, 7.709], [-6.212, 0.005, 7.735], [-3.105, 5.388, 7.742], [-1.554, 8.063, 7.744], [-4.659, 2.694, 7.734], [-4.665, -2.686, 7.781], [-3.12, 0.007, 9.626], [-1.549, 2.686, 9.632], [-6.22, 0.009, 9.654], [-3.1, 5.393, 9.671], [-1.561, 8.047, 9.672], [-4.64, 2.687, 9.675], [-4.673, -2.684, 9.759], [-1.552, 4.478, 10.219], [-3.084, 1.784, 10.167], [-1.584, -0.883, 10.266], [-4.646, 4.482, 10.284], [-6.2, 1.794, 10.273], [-6.237, -3.611, 10.286], [-4.662, -0.865, 10.303], [-2.694, -0.827, 12.58], [-5.286, 0.08, 12.605], [-0.808, 1.175, 12.615], [-6.068, 2.72, 12.643], [-1.33, 3.866, 12.648], [-4.002, 4.509, 12.7], [-4.937, -2.556, 13.901], [-1.83, 6.404, 13.862], [-3.402, 1.92, 13.957], [-2.925, -0.76, 15.326], [-0.825, 1.002, 15.346], [-5.502, 0.156, 15.346], [-1.318, 3.687, 15.365], [-5.977, 2.863, 15.371], [-3.892, 4.63, 15.404], [-1.851, 6.422, 16.548], [-3.411, 1.928, 16.689], [-4.962, -2.543, 16.633], [-1.344, 3.727, 18.097], [-2.902, -0.746, 18.078], [-5.996, 2.841, 18.102], [-5.482, 0.144, 18.091], [-0.824, 1.046, 18.09], [-3.935, 4.629, 18.125], [-1.862, 6.432, 19.352], [-3.42, 1.95, 19.544], [-4.972, -2.531, 19.499], [-1.34, 3.739, 20.847], [-2.916, -0.738, 20.842], [-6.007, 2.866, 20.851], [-5.475, 0.168, 20.85], [-0.845, 1.069, 20.851], [-3.943, 4.629, 20.869]]}, "structure_relaxed_in_r2scan": {"lattice_angstrom": [[-1.553, 8.069, 0.0], [-6.212, -5.38, 0.0], [2.76, 3.742, 36.93]], "species": ["Nb", "Nb", "Nb", "Au", "Au", "Au", "Au", "Au", "Au", "Nb", "Nb", "Nb", "N", "N", "N", "N", "N", "N", "N", "Al", "Al", "Al", "Al", "Al", "Al", "Al", "N", "N", "N", "N", "N", "N", "N", "Al", "Al", "Al", "Al", "Al", "Al", "Al", "N", "N", "N", "N", "N", "N", "N", "Al", "Al", "Al", "Al", "Al", "Al", "Al", "N", "N", "N", "N", "N", "N", "N", "Al", "Al", "Al", "Al", "Al", "Al", "Al", "N", "N", "N", "N", "N", "N", "N", "Al", "Al", "Al", "Al", "Al", "Al", "Al", "N", "N", "N", "N", "N", "N", "N", "Al", "Al", "Al", "Al", "Al", "Al", "Al", "N", "N", "N", "N", "N", "N", "N", "Al", "Al", "Al", "Al", "Al", "Al", "Al", "N", "N", "N", "N", "N", "N", "N", "Al", "Al", "Al", "Al", "Al", "Al", "Al", "N", "N", "N", "N", "N", "N", "N", "Al", "Al", "Al", "Al", "Al", "Al", "Al", "Au", "Au", "Au", "Au", "Au", "Au", "Nb", "Nb", "Nb", "Au", "Au", "Au", "Au", "Au", "Au", "Nb", "Nb", "Nb", "Au", "Au", "Au", "Au", "Au", "Au", "Nb", "Nb", "Nb", "Au", "Au", "Au", "Au", "Au", "Au"], "cartesian_positions_angstrom": [[-4.656, 2.692, -15.008], [-1.555, -0.893, -14.684], [-6.209, -1.796, -14.545], [-2.606, 4.52, -13.158], [-6.702, 0.868, -13.142], [-2.056, 1.826, -13.155], [-5.728, -4.526, -13.164], [-4.095, -0.009, -13.17], [-3.662, -2.707, -13.165], [-4.659, 2.689, -12.362], [-1.561, -0.913, -11.951], [-6.202, -1.789, -11.782], [-4.658, 2.69, -10.364], [-6.194, -0.135, -10.275], [-1.445, 2.77, -10.277], [-4.786, -2.638, -10.276], [-1.661, 7.978, -10.192], [-2.971, -0.048, -10.192], [-3.132, 5.523, -10.19], [-6.279, 1.708, -9.79], [-2.998, 1.779, -9.789], [-4.7, 4.583, -9.789], [-6.229, -3.676, -9.636], [-4.573, -0.864, -9.634], [-1.624, 4.539, -9.64], [-1.551, -0.893, -9.358], [-6.205, 1.775, -7.839], [-4.678, 4.486, -7.839], [-3.094, 1.808, -7.838], [-4.64, -0.884, -7.739], [-6.21, -3.609, -7.739], [-1.573, 4.492, -7.742], [-1.553, -0.896, -7.547], [-4.659, 2.69, -7.246], [-6.214, -0.0, -7.188], [-1.552, 2.689, -7.188], [-4.658, -2.689, -7.187], [-7.722, 2.682, -7.13], [-3.12, 0.041, -7.13], [-3.134, 5.347, -7.132], [-4.655, -2.688, -5.28], [-6.215, 0.002, -5.28], [-3.117, 0.021, -5.243], [-4.659, 2.69, -5.315], [0.024, -0.001, -5.243], [-1.554, 2.686, -5.28], [-3.119, 5.359, -5.244], [-6.209, -3.584, -4.682], [-1.553, 4.479, -4.682], [-4.663, -0.895, -4.682], [-6.197, 1.789, -4.678], [-1.553, -0.897, -4.693], [-3.11, 1.807, -4.678], [-4.669, 4.472, -4.678], [-6.212, -3.586, -2.781], [-1.553, 4.483, -2.781], [-4.659, -0.897, -2.781], [-6.212, 1.793, -2.781], [-1.553, -0.897, -2.781], [-3.106, 1.793, -2.781], [-4.659, 4.483, -2.781], [-4.659, -2.69, -2.193], [-6.212, 0.0, -2.193], [-3.106, 0.0, -2.193], [-4.659, 2.69, -2.193], [0.0, 0.0, -2.193], [-1.553, 2.69, -2.193], [-3.106, 5.38, -2.193], [-4.659, -2.69, -0.294], [-6.212, 0.0, -0.294], [-3.106, 0.0, -0.294], [-4.659, 2.69, -0.294], [0.0, 0.0, -0.294], [-1.553, 2.69, -0.294], [-3.106, 5.38, -0.294], [-6.212, -3.586, 0.294], [-1.553, 4.483, 0.294], [-4.659, -0.897, 0.294], [-6.212, 1.793, 0.294], [-1.553, -0.897, 0.294], [-3.106, 1.793, 0.294], [-4.659, 4.483, 0.294], [-6.212, -3.586, 2.193], [-1.553, 4.483, 2.193], [-4.659, -0.897, 2.193], [-6.212, 1.793, 2.193], [-1.553, -0.897, 2.193], [-3.106, 1.793, 2.193], [-4.659, 4.483, 2.193], [-4.659, -2.69, 2.781], [-6.212, 0.0, 2.781], [-3.106, 0.0, 2.781], [-4.659, 2.69, 2.781], [0.0, 0.0, 2.781], [-1.553, 2.69, 2.781], [-3.106, 5.38, 2.781], [-4.656, -2.692, 4.681], [-6.209, 0.0, 4.682], [-3.106, -0.002, 4.68], [-4.657, 2.693, 4.681], [0.004, -0.001, 4.681], [-1.547, 2.688, 4.682], [-3.107, 5.377, 4.683], [-6.205, -3.588, 5.276], [-1.551, 4.483, 5.267], [-4.658, -0.902, 5.272], [-6.206, 1.794, 5.27], [-1.55, -0.897, 5.265], [-3.105, 1.794, 5.262], [-4.66, 4.483, 5.281], [-3.103, 1.794, 7.157], [-1.549, -0.896, 7.162], [-1.55, 4.483, 7.166], [-6.201, 1.795, 7.171], [-4.657, -0.906, 7.175], [-6.202, -3.591, 7.181], [-4.662, 4.483, 7.193], [-1.55, 2.686, 7.742], [-3.104, 0.002, 7.741], [-6.207, 0.001, 7.753], [-3.101, 5.385, 7.756], [-1.548, 8.059, 7.761], [-4.647, 2.684, 7.77], [-4.661, -2.689, 7.798], [-3.109, 0.012, 9.634], [-1.55, 2.685, 9.64], [-6.218, 0.006, 9.649], [-3.099, 5.392, 9.656], [-1.548, 8.04, 9.663], [-4.626, 2.68, 9.686], [-4.669, -2.686, 9.735], [-1.552, 4.481, 10.237], [-3.07, 1.779, 10.275], [-1.569, -0.89, 10.277], [-4.645, 4.481, 10.284], [-6.191, 1.788, 10.299], [-6.229, -3.616, 10.295], [-4.654, -0.866, 10.312], [-2.673, -0.867, 12.594], [-5.243, 0.121, 12.619], [-0.936, 1.242, 12.605], [-6.189, 2.75, 12.674], [-1.349, 3.952, 12.675], [-4.053, 4.486, 12.71], [-4.997, -2.553, 14.12], [-1.844, 6.423, 14.046], [-3.5, 1.97, 14.15], [-2.932, -0.752, 15.359], [-0.883, 1.056, 15.37], [-5.51, 0.167, 15.38], [-1.363, 3.74, 15.413], [-6.054, 2.862, 15.424], [-3.956, 4.63, 15.437], [-1.897, 6.438, 16.679], [-3.454, 1.944, 16.826], [-4.998, -2.528, 16.81], [-1.379, 3.736, 18.166], [-2.932, -0.741, 18.138], [-6.036, 2.849, 18.172], [-5.518, 0.155, 18.146], [-0.86, 1.049, 18.146], [-3.962, 4.637, 18.182], [-1.891, 6.432, 19.427], [-3.455, 1.939, 19.529], [-5.002, -2.523, 19.504], [-1.367, 3.735, 20.929], [-2.942, -0.75, 20.917], [-6.04, 2.862, 20.936], [-5.505, 0.166, 20.921], [-0.876, 1.06, 20.924], [-3.966, 4.621, 20.948]]}}, {"contact_face": "(10-10)", "contact_strains_percent": [-0.1, -1.9], "area_angstrom2": 25.1, "formula": "Al27Au15N27Nb8", "electron_barrier_eV": 1.85, "hole_barrier_eV": 3.76, "interface_energy_J_per_m2": 2.01, "rough_electron_barrier_at_the_opposite_face_eV": 3.06, "k_mesh": [6, 6, 1], "largest_force_eV_per_angstrom": 0.109, "relaxation_settled": true, "thickest_mixed_layer_angstrom": 0.0, "contact_atoms": 23, "contact_atoms_over_3.6_angstrom_from_the_semiconductors": 16, "structure_from_the_learned_potential": {"lattice_angstrom": [[0.0, 5.38, 0.0], [-4.659, -2.69, 0.0], [1.917, 3.799, 38.723]], "species": ["Au", "Au", "Au", "Au", "Nb", "Nb", "N", "N", "N", "Al", "Al", "Al", "N", "N", "N", "Al", "Al", "Al", "N", "N", "N", "Al", "Al", "Al", "N", "N", "N", "Al", "Al", "Al", "N", "N", "N", "Al", "Al", "Al", "N", "N", "N", "Al", "Al", "Al", "N", "N", "N", "Al", "Al", "Al", "N", "N", "N", "Al", "Al", "Al", "N", "N", "N", "Al", "Al", "Al", "Au", "Au", "Au", "Nb", "Nb", "Au", "Au", "Au", "Au", "Nb", "Nb", "Au", "Au", "Au", "Au", "Nb", "Nb"], "cartesian_positions_angstrom": [[-0.588, 3.228, -14.802], [-2.94, 1.873, -14.801], [-1.736, -0.131, -13.255], [-4.071, -1.466, -13.252], [-1.738, 2.571, -12.293], [-4.044, 1.233, -12.042], [-3.161, 0.097, -10.278], [-4.6, 2.591, -10.276], [-1.556, 2.684, -10.271], [-1.576, -0.84, -9.735], [-4.62, -0.951, -9.732], [-3.084, 1.804, -9.524], [-1.566, -0.895, -7.82], [-0.004, 1.78, -7.819], [-3.095, 1.798, -7.694], [-0.02, 0.003, -7.17], [-3.112, -0.02, -7.169], [-1.531, 2.702, -7.165], [-3.108, -0.01, -5.28], [-0.008, 0.001, -5.281], [-1.544, 2.694, -5.278], [-0.0, 1.791, -4.669], [-1.554, 4.483, -4.669], [-3.106, 1.792, -4.686], [0.0, 1.793, -2.781], [-1.553, 4.483, -2.781], [-3.106, 1.793, -2.781], [-3.106, 0.0, -2.193], [0.0, 0.0, -2.193], [-1.553, 2.69, -2.193], [-3.106, 0.0, -0.294], [0.0, 0.0, -0.294], [-1.553, 2.69, -0.294], [0.0, 1.793, 0.294], [-1.553, 4.483, 0.294], [-3.106, 1.793, 0.294], [0.0, 1.793, 2.193], [-1.553, 4.483, 2.193], [-3.106, 1.793, 2.193], [-3.106, 0.0, 2.781], [0.0, 0.0, 2.781], [-1.553, 2.69, 2.781], [-3.106, 0.002, 4.696], [0.002, -0.001, 4.696], [-1.554, 2.689, 4.696], [0.0, 1.794, 5.252], [-1.553, 4.484, 5.251], [-3.105, 1.794, 5.263], [-4.658, -0.896, 7.173], [-1.552, -0.896, 7.173], [-3.103, 1.795, 7.204], [-1.539, 2.699, 7.718], [-0.011, 0.008, 7.725], [-3.105, -0.012, 7.724], [-1.518, 2.711, 9.665], [-0.006, 0.008, 9.665], [-3.102, -0.007, 9.665], [-3.118, 1.789, 10.116], [-4.621, -0.914, 10.309], [-1.552, -0.854, 10.312], [-1.796, 2.535, 12.15], [-1.103, -0.135, 12.858], [-3.762, -0.909, 12.86], [-3.346, 1.644, 14.502], [-0.98, 3.01, 14.668], [-0.991, 0.308, 15.704], [-3.324, -1.031, 15.706], [-2.171, 2.32, 17.173], [-4.493, 0.98, 17.193], [-4.501, -1.713, 18.524], [-2.17, -0.37, 18.52], [-2.167, 2.32, 19.875], [-4.496, 0.976, 19.887], [-3.328, -1.043, 21.223], [-1.003, 0.306, 21.224], [-1.004, 2.988, 22.572], [-3.34, 1.653, 22.575]]}, "structure_relaxed_in_r2scan": {"lattice_angstrom": [[0.0, 5.38, 0.0], [-4.659, -2.69, 0.0], [1.899, 3.786, 38.725]], "species": ["Au", "Au", "Au", "Au", "Nb", "Nb", "N", "N", "N", "Al", "Al", "Al", "N", "N", "N", "Al", "Al", "Al", "N", "N", "N", "Al", "Al", "Al", "N", "N", "N", "Al", "Al", "Al", "N", "N", "N", "Al", "Al", "Al", "N", "N", "N", "Al", "Al", "Al", "N", "N", "N", "Al", "Al", "Al", "N", "N", "N", "Al", "Al", "Al", "N", "N", "N", "Al", "Al", "Al", "Au", "Au", "Au", "Nb", "Nb", "Au", "Au", "Au", "Au", "Nb", "Nb", "Au", "Au", "Au", "Au", "Nb", "Nb"], "cartesian_positions_angstrom": [[-0.591, 3.239, -14.816], [-2.939, 1.885, -14.789], [-1.748, -0.124, -13.294], [-4.081, -1.46, -13.295], [-1.722, 2.582, -12.284], [-4.061, 1.236, -12.053], [-3.158, 0.104, -10.233], [-4.594, 2.592, -10.231], [-1.558, 2.686, -10.243], [-1.576, -0.836, -9.737], [-4.617, -0.948, -9.736], [-3.085, 1.805, -9.517], [-1.565, -0.896, -7.792], [-0.004, 1.782, -7.792], [-3.092, 1.801, -7.667], [-0.019, 0.004, -7.176], [-3.111, -0.019, -7.176], [-1.53, 2.703, -7.166], [-3.108, -0.009, -5.268], [-0.008, 0.002, -5.268], [-1.542, 2.696, -5.263], [0.001, 1.792, -4.679], [-1.554, 4.484, -4.679], [-3.105, 1.793, -4.699], [0.0, 1.793, -2.781], [-1.553, 4.483, -2.781], [-3.106, 1.793, -2.781], [-3.106, 0.0, -2.193], [0.0, 0.0, -2.193], [-1.553, 2.69, -2.193], [-3.106, 0.0, -0.294], [0.0, 0.0, -0.294], [-1.553, 2.69, -0.294], [0.0, 1.793, 0.294], [-1.553, 4.483, 0.294], [-3.106, 1.793, 0.294], [0.0, 1.793, 2.193], [-1.553, 4.483, 2.193], [-3.106, 1.793, 2.193], [-3.106, 0.0, 2.781], [0.0, 0.0, 2.781], [-1.553, 2.69, 2.781], [-3.104, 0.004, 4.685], [0.004, -0.0, 4.686], [-1.551, 2.69, 4.686], [0.003, 1.794, 5.264], [-1.551, 4.485, 5.264], [-3.102, 1.795, 5.275], [-4.654, -0.895, 7.166], [-1.548, -0.894, 7.166], [-3.099, 1.796, 7.189], [-1.535, 2.7, 7.751], [-0.004, 0.007, 7.757], [-3.102, -0.008, 7.757], [-1.511, 2.714, 9.659], [0.002, 0.005, 9.66], [-3.1, -0.002, 9.662], [-3.114, 1.788, 10.169], [-4.614, -0.92, 10.344], [-1.549, -0.847, 10.348], [-1.83, 2.518, 12.169], [-1.142, -0.142, 12.885], [-3.791, -0.934, 12.886], [-3.389, 1.622, 14.511], [-0.999, 2.997, 14.663], [-1.035, 0.284, 15.715], [-3.368, -1.055, 15.714], [-2.198, 2.308, 17.176], [-4.519, 0.969, 17.19], [-4.522, -1.723, 18.524], [-2.192, -0.377, 18.515], [-2.187, 2.31, 19.872], [-4.521, 0.975, 19.88], [-3.35, -1.046, 21.216], [-1.024, 0.301, 21.238], [-1.025, 2.99, 22.58], [-3.352, 1.644, 22.583]]}}, {"contact_face": "(11-20)", "contact_strains_percent": [-1.9, -3.8], "area_angstrom2": 41.8, "formula": "Al45Au22N45Nb13", "electron_barrier_eV": 2.9, "hole_barrier_eV": 2.71, "interface_energy_J_per_m2": 1.86, "rough_electron_barrier_at_the_opposite_face_eV": 1.87, "k_mesh": [6, 4, 1], "largest_force_eV_per_angstrom": 0.045, "relaxation_settled": true, "thickest_mixed_layer_angstrom": 0.0, "contact_atoms": 35, "contact_atoms_over_3.6_angstrom_from_the_semiconductors": 24, "structure_from_the_learned_potential": {"lattice_angstrom": [[0.0, 5.38, 0.0], [-7.765, -2.69, 0.0], [3.4, -0.522, 37.06]], "species": ["Nb", "Nb", "Au", "Au", "Au", "Au", "Au", "Au", "Nb", "Nb", "Nb", "N", "N", "N", "N", "N", "Al", "Al", "Al", "Al", "Al", "N", "N", "N", "N", "N", "Al", "Al", "Al", "Al", "Al", "N", "N", "N", "N", "N", "Al", "Al", "Al", "Al", "Al", "N", "N", "N", "N", "N", "Al", "Al", "Al", "Al", "Al", "N", "N", "N", "N", "N", "Al", "Al", "Al", "Al", "Al", "N", "N", "N", "N", "N", "Al", "Al", "Al", "Al", "Al", "N", "N", "N", "N", "N", "Al", "Al", "Al", "Al", "Al", "N", "N", "N", "N", "N", "Al", "Al", "Al", "Al", "Al", "N", "N", "N", "N", "N", "Al", "Al", "Al", "Al", "Al", "Au", "Au", "Au", "Au", "Nb", "Nb", "Nb", "Au", "Au", "Nb", "Au", "Au", "Nb", "Nb", "Au", "Au", "Au", "Au", "Nb", "Nb", "Au", "Au", "Au", "Au"], "cartesian_positions_angstrom": [[-5.705, -1.894, -14.892], [-5.714, 0.837, -14.889], [-3.128, 2.213, -14.514], [-0.466, 4.859, -14.442], [-3.217, -0.461, -14.432], [-0.41, 2.156, -14.342], [-5.172, 2.053, -12.524], [-5.814, -0.649, -12.518], [-1.532, 0.723, -12.042], [-2.869, 3.67, -11.984], [-0.174, 3.718, -11.899], [-1.546, 2.682, -10.38], [-3.037, -0.047, -10.349], [-0.08, 5.337, -10.306], [-4.572, 2.734, -10.264], [-6.294, 0.049, -10.232], [-4.698, -0.845, -9.727], [-6.159, 1.85, -9.71], [-3.121, 1.744, -9.676], [-7.749, -0.943, -9.65], [-1.569, 4.464, -9.538], [-4.654, -0.872, -7.826], [-6.212, 1.822, -7.818], [-3.09, 1.776, -7.807], [-0.017, 1.778, -7.79], [-1.556, 4.458, -7.718], [-6.212, 0.015, -7.199], [-4.654, 2.707, -7.198], [-3.121, -0.002, -7.145], [-7.753, 2.686, -7.143], [-1.556, 2.66, -7.132], [-6.214, 0.003, -5.307], [-3.112, 0.0, -5.274], [-4.655, 2.693, -5.307], [0.004, -0.002, -5.273], [-1.554, 2.682, -5.266], [0.006, 1.793, -4.664], [-4.666, -0.898, -4.672], [-6.205, 1.792, -4.673], [-1.554, 4.482, -4.665], [-3.112, 1.793, -4.662], [0.0, 1.793, -2.781], [-4.659, -0.897, -2.781], [-6.212, 1.793, -2.781], [-1.553, 4.483, -2.781], [-3.106, 1.793, -2.781], [-6.212, 0.0, -2.193], [-3.106, 0.0, -2.193], [-4.659, 2.69, -2.193], [0.0, 0.0, -2.193], [-1.553, 2.69, -2.193], [-6.212, 0.0, -0.294], [-3.106, 0.0, -0.294], [-4.659, 2.69, -0.294], [0.0, 0.0, -0.294], [-1.553, 2.69, -0.294], [0.0, 1.793, 0.294], [-4.659, -0.897, 0.294], [-6.212, 1.793, 0.294], [-1.553, 4.483, 0.294], [-3.106, 1.793, 0.294], [0.0, 1.793, 2.193], [-4.659, -0.897, 2.193], [-6.212, 1.793, 2.193], [-1.553, 4.483, 2.193], [-3.106, 1.793, 2.193], [-6.212, 0.0, 2.781], [-3.106, 0.0, 2.781], [-4.659, 2.69, 2.781], [0.0, 0.0, 2.781], [-1.553, 2.69, 2.781], [-6.212, -0.002, 4.689], [-3.107, -0.0, 4.685], [-4.657, 2.691, 4.688], [-0.001, 0.001, 4.688], [-1.552, 2.69, 4.685], [-0.003, 1.795, 5.268], [-4.656, -0.895, 5.268], [-6.212, 1.794, 5.26], [-1.555, 4.483, 5.264], [-3.104, 1.792, 5.263], [-6.212, 1.792, 7.168], [-1.554, 4.482, 7.172], [-3.104, 1.793, 7.172], [-4.652, -0.892, 7.185], [-0.005, 1.798, 7.185], [-0.001, 5.376, 7.734], [-4.658, 2.685, 7.734], [-6.211, 0.002, 7.739], [-3.093, 0.007, 7.756], [-1.564, 2.696, 7.756], [-7.759, 2.679, 9.648], [-4.665, 2.679, 9.648], [-6.212, -0.005, 9.67], [-3.087, 0.006, 9.691], [-1.572, 2.696, 9.691], [-4.65, -0.906, 10.222], [-0.011, 1.784, 10.222], [-6.213, 1.782, 10.26], [-1.532, 4.478, 10.328], [-3.129, 1.787, 10.33], [-4.832, 1.641, 12.661], [-7.584, 1.643, 12.661], [-4.818, -1.048, 12.742], [-7.595, -1.046, 12.742], [-2.343, 0.296, 13.054], [-2.306, 2.986, 13.055], [-6.208, 2.988, 15.22], [-3.679, 1.639, 15.238], [-0.974, 4.332, 15.24], [-6.208, 0.285, 15.228], [-3.655, -1.054, 15.278], [-0.999, 1.639, 15.274], [-2.328, 0.298, 17.658], [-2.326, 2.988, 17.662], [-4.892, 1.647, 17.639], [-4.89, -1.043, 17.661], [-7.525, 1.645, 17.646], [-7.516, -1.045, 17.646], [-6.218, 0.302, 20.069], [-6.216, 2.992, 20.054], [-0.984, 4.332, 20.046], [-0.988, 1.641, 20.023], [-3.695, -1.052, 20.072], [-3.694, 1.637, 20.048]]}, "structure_relaxed_in_r2scan": {"lattice_angstrom": [[0.0, 5.38, 0.0], [-7.765, -2.69, 0.0], [4.049, -0.62, 37.013]], "species": ["Nb", "Nb", "Au", "Au", "Au", "Au", "Au", "Au", "Nb", "Nb", "Nb", "N", "N", "N", "N", "N", "Al", "Al", "Al", "Al", "Al", "N", "N", "N", "N", "N", "Al", "Al", "Al", "Al", "Al", "N", "N", "N", "N", "N", "Al", "Al", "Al", "Al", "Al", "N", "N", "N", "N", "N", "Al", "Al", "Al", "Al", "Al", "N", "N", "N", "N", "N", "Al", "Al", "Al", "Al", "Al", "N", "N", "N", "N", "N", "Al", "Al", "Al", "Al", "Al", "N", "N", "N", "N", "N", "Al", "Al", "Al", "Al", "Al", "N", "N", "N", "N", "N", "Al", "Al", "Al", "Al", "Al", "N", "N", "N", "N", "N", "Al", "Al", "Al", "Al", "Al", "Au", "Au", "Au", "Au", "Nb", "Nb", "Nb", "Au", "Au", "Nb", "Au", "Au", "Nb", "Nb", "Au", "Au", "Au", "Au", "Nb", "Nb", "Au", "Au", "Au", "Au"], "cartesian_positions_angstrom": [[-6.346, -1.864, -14.732], [-6.342, 0.885, -14.742], [-3.682, 2.278, -14.621], [-1.106, 4.848, -14.435], [-3.798, -0.416, -14.522], [-1.015, 2.164, -14.282], [-5.343, 2.185, -12.445], [-5.714, -0.535, -12.436], [-1.492, 0.719, -11.955], [-2.8, 3.792, -12.107], [-0.155, 3.813, -11.943], [-1.547, 2.693, -10.362], [-3.022, -0.044, -10.324], [-0.091, 5.351, -10.236], [-4.606, 2.722, -10.201], [-6.258, 0.045, -10.161], [-4.671, -0.856, -9.721], [-6.177, 1.848, -9.689], [-3.122, 1.764, -9.698], [-7.746, -0.917, -9.652], [-1.571, 4.439, -9.536], [-4.645, -0.874, -7.792], [-6.215, 1.821, -7.774], [-3.086, 1.775, -7.79], [-0.017, 1.784, -7.763], [-1.558, 4.455, -7.693], [-6.209, 0.014, -7.209], [-4.648, 2.704, -7.208], [-3.116, -0.001, -7.151], [-7.757, 2.688, -7.151], [-1.557, 2.66, -7.135], [-6.212, 0.0, -5.294], [-3.108, 0.003, -5.263], [-4.652, 2.692, -5.294], [0.003, -0.001, -5.263], [-1.553, 2.681, -5.254], [0.007, 1.793, -4.674], [-4.664, -0.898, -4.683], [-6.204, 1.791, -4.686], [-1.553, 4.482, -4.675], [-3.111, 1.794, -4.671], [0.0, 1.793, -2.781], [-4.659, -0.897, -2.781], [-6.212, 1.793, -2.781], [-1.553, 4.483, -2.781], [-3.106, 1.793, -2.781], [-6.212, 0.0, -2.193], [-3.106, 0.0, -2.193], [-4.659, 2.69, -2.193], [0.0, 0.0, -2.193], [-1.553, 2.69, -2.193], [-6.212, 0.0, -0.294], [-3.106, 0.0, -0.294], [-4.659, 2.69, -0.294], [0.0, 0.0, -0.294], [-1.553, 2.69, -0.294], [0.0, 1.793, 0.294], [-4.659, -0.897, 0.294], [-6.212, 1.793, 0.294], [-1.553, 4.483, 0.294], [-3.106, 1.793, 0.294], [0.0, 1.793, 2.193], [-4.659, -0.897, 2.193], [-6.212, 1.793, 2.193], [-1.553, 4.483, 2.193], [-3.106, 1.793, 2.193], [-6.212, 0.0, 2.781], [-3.106, 0.0, 2.781], [-4.659, 2.69, 2.781], [0.0, 0.0, 2.781], [-1.553, 2.69, 2.781], [-6.212, -0.0, 4.677], [-3.105, 0.002, 4.676], [-4.658, 2.692, 4.678], [-0.001, 0.003, 4.678], [-1.553, 2.692, 4.677], [-0.002, 1.797, 5.275], [-4.657, -0.893, 5.276], [-6.212, 1.794, 5.268], [-1.554, 4.484, 5.273], [-3.105, 1.794, 5.273], [-6.212, 1.793, 7.159], [-1.552, 4.485, 7.17], [-3.106, 1.794, 7.17], [-4.654, -0.89, 7.175], [-0.005, 1.8, 7.175], [0.005, 5.381, 7.756], [-4.663, 2.69, 7.757], [-6.212, 0.004, 7.767], [-3.096, 0.006, 7.774], [-1.563, 2.696, 7.773], [-7.751, 2.694, 9.645], [-4.672, 2.692, 9.646], [-6.211, -0.003, 9.666], [-3.086, 0.003, 9.684], [-1.573, 2.694, 9.682], [-4.648, -0.9, 10.267], [-0.011, 1.791, 10.266], [-6.212, 1.783, 10.299], [-1.516, 4.483, 10.31], [-3.141, 1.793, 10.312], [-4.863, 1.574, 12.657], [-7.613, 1.588, 12.656], [-4.843, -1.116, 12.777], [-7.626, -1.099, 12.777], [-2.38, 0.232, 13.073], [-2.328, 2.923, 13.074], [-6.239, 2.965, 15.202], [-3.727, 1.597, 15.23], [-0.988, 4.271, 15.227], [-6.239, 0.212, 15.217], [-3.672, -1.094, 15.295], [-1.045, 1.579, 15.288], [-2.353, 0.248, 17.674], [-2.359, 2.933, 17.672], [-4.915, 1.581, 17.649], [-4.908, -1.11, 17.679], [-7.553, 1.599, 17.638], [-7.539, -1.089, 17.64], [-6.235, 0.258, 20.029], [-6.238, 2.94, 20.037], [-1.025, 4.279, 20.035], [-1.025, 1.588, 20.011], [-3.712, -1.096, 20.106], [-3.706, 1.593, 20.068]]}}], "notes_on_the_results": {"notes": ["the search could add or remove atoms at the chemical potentials given, as if from a reservoir, and the interface energy includes what that gained; had the two crystals been their only source, with pure elements left over, the same cells would give 1.99 J/m², or less if those elements reacted in turn"]}, "run_times": ["structure search with the learned potential PET-MAD, 3 runs (77 to 171 atoms): 412 to 1,004 s each on 16 vCPUs (AMD EPYC).", "r²SCAN relaxation in our DFT code, 3 runs (77 to 171 atoms): 140 to 518 s each on 16 vCPUs (AMD EPYC, Intel Xeon).", "r²SCAN single point in our DFT code (171 atoms): 778 s on 16 vCPUs (AMD EPYC).", "r²SCAN single point in our DFT code, 2 runs (77 to 125 atoms): 89 to 326 s each on 16 vCPUs (AMD EPYC, Intel Xeon)."]}